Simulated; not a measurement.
{"formula": "NiRuIrPt", "space_group": "P4mm", "property": "Mössbauer parameters", "of": {"nucleus": "99Ru"}, "method": {"name": "r²SCAN", "program": "dft", "known_error": "In our tests its isomer shifts missed 11 measured ones by 0.06 mm/s on average, of a range of 1.9."}, "notes": ["The parameters are for atoms at rest. Velocities are for the γ ray of 89.4 keV. The coupling is eQVzz, for the excited level's tabulated quadrupole moment Q of +231 mb (Stone, IAEA, INDC(NDS)-0833, 2021).", "The hyperfine field rests on the calculated magnetic order, leaves out its orbital and dipolar parts, which can be as large, and isn't given as a value. In our tests on two oxides, with parallel spins, it was 0.9 and 2.9 times the measured one.", "The isomer shift is against Ru metal, from the density at the nucleus by a straight line that is fitted to the measured shifts of 11 sites. Four of those are complex ions, which we calculated in salts of our own choice. We haven't compared this nucleus's calculated couplings with measured ones.", "Spin–orbit coupling is left out, which can move the gradients at and beside Ir and Pt. In our tests it moved some heavy elements' by next to nothing, and Bi's in Bi₂Se₃ by over half.", "The gradients are those of the magnetic state, whose order, uneven filling of the orbitals or slight distortion can give a site a gradient or an asymmetry that the structure's symmetry forbids.", "The remaining notes are on the crystal's structure and ground state.", "r²SCAN can give a metal moments that are too large, or that the real one lacks, and can choose the wrong order."], "caution": "The crystal's structure or ground state is in some doubt; see the notes after the results.", "values": {"sites": {"Ru": {"isomer_shift_mm_per_s": -0.15, "quadrupole_coupling_mm_per_s": -0.08, "Vzz_1e21_V_per_m2": -1.03, "asymmetry": 0, "Vzz_axis": "along c", "contact_hyperfine_field_T": null}}}, "structure": {"cell": {"a": 2.695, "c": 7.404}, "sites": [["Ni", "1a", 0, 0, 0], ["Ru", "1a", 0, 0, 0.4848], ["Ir", "1b", 0.5, 0.5, 0.2406], ["Pt", "1b", 0.5, 0.5, 0.7521]], "relaxed_in": "r²SCAN", "starting_structure": "a calculated one from the Alexandria database"}, "ground_state": {"method": "r²SCAN", "program": "dft", "energy_above_hull_meV_per_atom": 54, "magnetic_order": "ferromagnetic", "kind_of_order_is_decided_in_this_method": false}, "notes_on_the_results": {"notes": ["At Ru the calculation gives a contact hyperfine field of +0.2 T, counted as positive along the crystal's net spin moment.", "By Löwdin's projections, Ru's d orbitals hold 7.20 electrons, and dxy + dx²−y² − (dxz + dyz)/2 − dz² is +0.02, with z along the axis of Vzz. These counts move charge from anions to cations, so they compare only between sites with like neighbours, and to about 0.03 electron. A positive imbalance makes Vzz more positive, but uneven p orbitals, which aren't counted, often outweigh it.", "The remaining notes are on the crystal's structure and ground state.", "The magnetic order is undecided, since the lowest states are too close to rank with confidence."]}, "run_times": {"this_property": ["r²SCAN single point with electric field gradients, 2 runs (4 atoms, spin-polarised): 69 s (7,056 k-points) and 3.6 min (18,502 k-points) on 16 vCPUs (AMD EPYC).", "r²SCAN single point (4 atoms, 3,888 k-points, spin-polarised): 4.4 min on 4 vCPUs (AMD EPYC).", "Together these used 94 vCPU-minutes."]}}